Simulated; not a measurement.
{"formula": "MgRh3Ga2", "space_group": "P-3m1", "property": "electric field gradients and quadrupole couplings", "method": {"name": "r²SCAN", "program": "our DFT code", "known_error": "In our tests on 74 crystals, 83 quadrupole couplings of various elements lay typically 10% from the measured ones, and within 25% four times in five, though small ones can be far off."}, "notes": ["The gradients are for atoms at rest. Vzz is the tensor's principal value of largest size. A coupling is the size of eQVzz/h, for the isotope's tabulated quadrupole moment Q (Stone, IAEA, INDC(NDS)-0833, 2021). A site's number counts its element's sites in the structure's order."], "caution": "Some of these results are doubtful; see the notes after them.", "structure": {"cell": {"a": 4.27, "c": 5.216}, "sites": [["Mg", "1a", 0, 0, 0], ["Rh", "1b", 0, 0, 0.5], ["Rh", "2d", "1/3", "2/3", 0.1818], ["Ga", "2d", "1/3", "2/3", 0.6812]], "relaxed_in": "r²SCAN", "starting_structure": "a guess, made by putting other elements into another crystal's structure, and relaxing or resizing it with learned potentials"}, "values": {"sites": {"Mg": {"Vzz_1e21_V_per_m2": -0.12, "asymmetry": 0.0, "isotope": "25Mg", "quadrupole_coupling_size_MHz": 0.58, "highest_NQR_line_MHz": 0.174}, "Rh1": {"Vzz_1e21_V_per_m2": -1.09, "asymmetry": 0.0}, "Rh2": {"Vzz_1e21_V_per_m2": 1.31, "asymmetry": 0.0}, "Ga": {"Vzz_1e21_V_per_m2": 0.4, "asymmetry": 0.0, "Vzz_axis": "along c (towards a neighbouring Rh)", "isotope": "69Ga", "quadrupole_coupling_size_MHz": 1.66, "highest_NQR_line_MHz": 0.828}}}, "ground_state": {"method": "r²SCAN", "program": "our DFT code", "energy_above_hull_meV_per_atom": 0, "magnetic_order": "none"}, "repeats": [{"of": "a calculation of field gradients", "report": ["Electric field gradients at Ga, by VASP in r²SCAN, for the crystal at rest. Vzz is the tensor's principal value of largest size, in 10²¹ V/m², and η its asymmetry. C_Q is the size of eQVzz/h, for ⁶⁹Ga, which has spin 3/2 and Q = +171 mb. Every atom is held where it was in our DFT code's calculation of the field gradients.", "Ga: Vzz = +0.40 along c (towards a neighbouring Rh) and η = 0, so ⁶⁹Ga has C_Q = 1.67 MHz and its NQR line at 0.833 MHz.", "Vzz at other sites: Mg −0.12, Rh1 −0.60, Rh2 +1.06.", "In our tests in r²SCAN, gradients of under 10²¹ V/m² differed between the two codes by 0.09 × 10²¹ or more at one site in ten.", "The number of sites follows from the structure, which the repeat holds, so it isn't checked."]}], "notes_on_the_results": {"notes": ["By Löwdin's projections, Ga's p orbital along the axis of Vzz holds 0.79 electrons, and the two across it 0.80 each on average. These counts move charge from anions to cations, so they compare only between sites with like neighbours, and to about 0.03 electron. In our tests an imbalance of under 0.2 electron followed the gradient poorly.", "At Mg, Rh1 and Rh2, a coarser mesh of k-points may change the gradient by up to a quarter, or by 0.04 × 10²¹ V/m² where it is small."]}, "run_times": {"this_property": ["Our DFT code, r²SCAN single point with electric field gradients (6 atoms, 5,808 k-points): 17 s on 16 vCPUs (AMD EPYC).", "Our DFT code, r²SCAN single point with electric field gradients (6 atoms, 2,304 k-points): 20 s on 4 vCPUs (AMD EPYC).", "Our DFT code, r²SCAN single point (6 atoms, 1,152 k-points): 15 s on 4 vCPUs (AMD EPYC).", "Together these used 6.9 vCPU-minutes."]}}